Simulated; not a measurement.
{"formula": "Na3CrF6", "space_group": "P2_1/c", "property": "electronic permittivity and Born charges", "method": {"name": "HSE06 perturbation theory, with the ions held, on the structure from r²SCAN+U (U = 1 eV on Cr), in its magnetic order", "program": "dft", "known_error": "In our tests of HSE06 on 15 magnetic insulators, beside four in which it gave no value or didn't finish, the electronic permittivity was typically 6% from the measured one, and no crystal's mean error was much over 10%, except in two compounds of Eu, whose values were 20 and 51% too high."}, "notes": ["The indices and the reflectance, at normal incidence, hold well below the gap and above the vibrations, and the polarisability is by Clausius and Mossotti's relation. A single permittivity is a mean over directions, and the single index and the reflectance follow from the mean electronic permittivity. The principal indices are listed lowest first, and the birefringence is their spread.", "Tensors have x along a and y in the plane of a and b, and a Born tensor is that of the atom at its site's listed position, with a row for each direction of the field. An element's sites are numbered in the structure's order.", "The structure's stability wasn't tested in HSE06.", "The remaining notes are on the crystal's structure and ground state.", "In our tests on five chlorides and bromides, the gap in r²SCAN with a U was up to 1.5 eV too narrow. We have tested no fluoride, whose gap may be several eV too narrow.", "r²SCAN+U can choose the wrong magnetic order, or give one to a crystal that really has none."], "caution": "The crystal's structure or ground state is in some doubt; see the notes after the results.", "values": {"electronic_permittivity": 1.99, "refractive_index": 1.41, "principal_refractive_indices": [1.409, 1.41, 1.413], "birefringence": 0.004, "reflectance_below_the_gap": 0.029, "electronic_polarisability_Å3_per_formula_unit": 7.19, "electronic_permittivity_tensor": [[1.99, 0, 0.01], [0, 1.99, 0], [0.01, 0, 1.99]], "born_charges_e": [{"site": "Na1", "mean": 1.12, "tensor": [[1.1, 0.05, -0.07], [-0.05, 1.13, 0.01], [0.07, 0.04, 1.11]]}, {"site": "Na2", "mean": 1.08, "tensor": [[1.08, 0.01, 0.03], [0.04, 1.08, 0.03], [-0.01, 0.07, 1.08]]}, {"site": "Cr", "mean": 2.86, "tensor": [[2.89, 0.04, 0.04], [0, 2.84, -0.04], [0.02, 0.01, 2.86]]}, {"site": "F1", "mean": -1.02, "tensor": [[-1.3, 0.36, -0.13], [0.36, -0.98, 0.11], [-0.13, 0.09, -0.79]]}, {"site": "F2", "mean": -1.03, "tensor": [[-0.94, -0.33, -0.14], [-0.33, -1.33, -0.22], [-0.14, -0.22, -0.82]]}, {"site": "F3", "mean": -1.02, "tensor": [[-0.84, -0.03, 0.25], [-0.01, -0.75, 0.15], [0.25, 0.13, -1.45]]}]}, "structure": {"cell": {"a": 5.43, "b": 5.697, "c": 9.495, "beta": 124.27}, "sites": [["Na", "2a", 0, 0, 0], ["Na", "4e", 0.2246, 0.0621, 0.7445], ["Cr", "2d", 0.5, 0, 0.5], ["F", "4e", 0.16, 0.1783, 0.4466], ["F", "4e", 0.2591, 0.7216, 0.4272], ["F", "4e", 0.3934, 0.0562, 0.2731]], "relaxed_in": "r²SCAN+U (U = 1 eV on Cr)", "starting_structure": "a measured one from the Crystallography Open Database"}, "ground_state": {"method": "r²SCAN+U", "program": "dft", "energy_above_hull_meV_per_atom": 0, "magnetic_order": "ferromagnetic", "kind_of_order_is_decided_in_this_method": false}, "notes_on_the_results": {"notes": ["The remaining notes are on the crystal's structure and ground state.", "The magnetic order is undecided, since the lowest states are too close to rank with confidence.", "The gap depends on the order: in r²SCAN+U and on the same k-points, another state, with opposed spins and no net moment, has a gap that is 0.07 eV wider."]}, "run_times": {"this_property": ["HSE06 single point (20 atoms, 12 k-points, spin-polarised): 19 s on 16 vCPUs (AMD EPYC).", "HSE06 DFPT permittivity and Born charges with their ground state (20 atoms, 12 k-points, further k-points of its own for the field's response, spin-polarised): 4.9 min on 16 vCPUs (Intel Xeon).", "Together these used 84 vCPU-minutes."]}}